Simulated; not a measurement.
{"formula": "Ba4Mo3O10", "space_group": "I4/mmm", "property": "surface energy and work function", "of": {"face": "(1 0 3)", "terminations": ["O, with MoO at 0.78 Å, O at 1.57 Å, BaO at 1.96 Å, MoO at 2.33 Å and O at 2.66 Å beneath it as cut", "Ba, with O at 0.33 Å, O at 0.78 Å, MoO at 1.11 Å and Ba at 1.55 Å beneath it as cut"]}, "method": {"name": "r²SCAN on a slab", "program": "dft", "known_error": "In our r²SCAN tests on four faces of Fe and Ni, work functions were 0.25 to 1.0 eV too low, and Fe's mean surface energy matched measurement; other magnets' are untested."}, "notes": ["The slab was started in the crystal's magnetic order, and no other was tried at the face.", "The surface stress is rough: in our test on one face of a metal, it went from 0.8 to 1.9 N/m with the mesh and the thickness.", "The moments are sizes, for each element's outermost atoms, however deep those lie. Each is within a sphere whose radius is about 0.4 of its atom's shortest bond, so a change in that bond at the face changes the value by that alone.", "The cut isn't flat, but goes round some atoms.", "The cut breaks 27.9 Ba–O (2.70 to 2.89 Å) and 4.6 Mo–O (2.04 Å) bonds per nm², for the two new faces together.", "The slab's two sides differ, so its energy and stress are their means, and any pair of numbers is in the order of the terminations.", "The slab's atoms weren't shaken in DFT, so any distortion that orders the orbitals at the face may have been missed. In our tests with a U on six faces whose ions have a choice of orbitals, shaking lowered two surface energies, by 12 and 23%.", "The slab is bare and stoichiometric. A learned potential (PET-OMat) chose its cut and starting positions, from which r²SCAN relaxed it, with its middle held. A reconstruction may have been missed, and no other thickness was tried.", "The remaining notes are on the crystal's structure and ground state.", "Without a U, r²SCAN can turn an insulating oxide or halide with moments into a metal.", "r²SCAN can give a metal moments that are too large, or that the real one lacks, and can choose the wrong order."], "caution": "Some of these results are doubtful; see the notes after them.", "values": {"mean_surface_energy_J_per_m2": 1.34, "work_function_eV": [3.11, 1.72], "mean_tensile_surface_stress_averaged_over_directions_N_per_m": 0.5, "outer_atoms_move_out_from_slab_middle_A": [{"O": -0.12}, {"Ba": -0.19}], "moment_within_spheres_of_topmost_atoms_μB": [{"Mo": 0.08}, {"Mo": 0.72}], "their_moment_within_spheres_in_the_crystal_μB": [{"Mo": 0.9}, {"Mo": 0.9}]}, "structure": {"cell": {"a": 4.046, "c": 29.723}, "sites": [["Ba", "4e", 0, 0, 0.2971], ["Ba", "4e", 0, 0, 0.4316], ["Mo", "2a", 0, 0, 0], ["Mo", "4e", 0, 0, 0.1375], ["O", "4c", 0, 0.5, 0], ["O", "4e", 0, 0, 0.0678], ["O", "4e", 0, 0, 0.2064], ["O", "8g", 0, 0.5, 0.1373]], "relaxed_in": "r²SCAN", "starting_structure": "a calculated one from the Alexandria database", "slab": {"atoms": 68, "thickness_A": 15.1, "surface_cell": {"a": 4.02, "b": 16.19, "gamma": 82.9}}}, "ground_state": {"method": "r²SCAN", "program": "dft", "energy_above_hull_meV_per_atom": 2, "magnetic_order": "antiferromagnetic"}, "notes_on_the_results": {"notes": ["In r²SCAN+U (U = 2.7 eV on Mo) the crystal is a metal. Here it's relaxed and cut without the U, which our slabs keep only for closed shells, or for magnets with a clear gap. The slab's d or f electrons may still have settled in other orbitals than the crystal's, which isn't checked directly.", "Another cut of this face gives 1.36 J/m², as the mean of its two sides.", "The remaining notes are on the crystal's structure and ground state.", "In its magnetic order, a distortion strains the crystal by up to 0.7%, which is averaged out in the structure that is given."]}, "run_times": {"this_property": ["The learned potential PET-OMat, first guess at the structure, which DFT may not use (34 atoms): 10 s on 4 vCPUs (AMD EPYC).", "The learned potential PET-OMat, screening and relaxations of candidate slabs, 4 runs: from 70 s (at most 96 atoms, 1 face) to 5.0 min (at most 167 atoms, 3 faces) on 16 vCPUs (AMD EPYC), summing to 10 min.", "r²SCAN relaxation in a fixed cell, 5 runs (spin-polarised, cell with vacuum): from 43 s (34 atoms, 45 k-points, 5 steps) to 12 min (68 atoms, 27 k-points, 10 steps) on 16 vCPUs (AMD EPYC), summing to 37 min.", "r²SCAN single point, 8 runs (spin-polarised): from 58 s (34 atoms, 98 k-points, cell with vacuum) to 10 min (68 atoms, 56 k-points, cell with vacuum) on 16 vCPUs (AMD EPYC), summing to 48 min.", "Together these used 25 vCPU-hours.", "These runs were for 5 cuts of its faces together."]}}